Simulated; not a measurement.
{"formula": "Y4Ni2Ag5", "space_group": "P2/m", "property": "Bader charges", "method": {"name": "r²SCAN, with Bader's analysis of the density", "program": "our DFT code", "known_error": "In our tests on over 100 crystals, our DFT code's and VASP's mean charges of an element differed by 0.01 e in the median, and by about 0.3 e at most, in perchlorates, where our DFT code's match a calculation with all the electrons."}, "notes": ["Sites are numbered by element in the order of the structure's list, and are given only where an element's atoms differ by 0.05 e or more.", "A Bader charge is not an oxidation state: in a salt it's usually smaller, and in an alloy it also counts how the atoms share the space.", "Our own script averages the atoms' charges, and gives any maximum of the density on a bond between two like atoms of a non-metal or metalloid to those atoms.", "Electrons between the atoms, as in an electride, count as an atom's unless the density has a maximum there."], "structure": {"cell": {"a": 7.228, "b": 3.652, "c": 8.838, "beta": 95.95}, "sites": [["Y", "2m", 0.2696, 0, 0.5651], ["Y", "2m", 0.3142, 0, 0.1466], ["Ni", "2n", 0.4333, 0.5, 0.3661], ["Ag", "1b", 0, 0.5, 0], ["Ag", "2n", 0.0484, 0.5, 0.3227], ["Ag", "2n", 0.332, 0.5, 0.8561]], "relaxed_in": "r²SCAN", "starting_structure": "a calculated one from the Alexandria database"}, "values": {"mean_charges_e": {"Y": 1.63, "Ni": -1.2, "Ag": -0.83}, "charges_of_unlike_sites_e": {"Ag1": -0.64, "Ag2": -0.86, "Ag3": -0.88}, "mean_basin_volumes_Å3": {"Y": 16.1, "Ni": 19.2, "Ag": 25.9}}, "ground_state": {"method": "r²SCAN", "program": "our DFT code", "energy_above_hull_meV_per_atom": 47, "magnetic_order": "none"}, "run_times": {"this_property": ["Our DFT code, r²SCAN single point with Bader charges (11 atoms, 360 k-points): 22 s on 16 vCPUs (AMD EPYC)."]}}